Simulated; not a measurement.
{"formula": "KInO", "space_group": "C2/m", "property": "core-level shift in X-ray photoemission", "of": {"line": "K 2p", "reference": "potassium, in space group 229"}, "method": {"name": "r²SCAN without spin–orbit coupling, with a core electron taken out of one atom in a supercell of 36 atoms, and the valence electrons relaxed (ΔSCF). Our own script subtracts the reference crystal's result", "program": "VASP 6.6.1, with our DFT code and pydefect 0.10.1 for a charged supercell's images", "known_error": "In our tests on 16 lines of oxides with a gap, 11 shifts were 0.4 to 1.5 eV above the measured ones, by 1.1 on average, and the others, which were Ti's and those of the narrow-gap Bi₂O₂Se, were up to 0.8 below them."}, "notes": ["The hole leaves the supercell charged. The screening part includes a correction of +0.41 eV for its periodic images, with the electrons' permittivity of 4.7 to 6.4 that our DFT code gives in r²SCAN.", "Counted from the valence band's top, as the known error's measurements of such crystals are too, a shift tells as much of that top as of the atom's charge. Counted from the Fermi level, as most spectra are, the line would lie higher by up to that top's real distance from the conduction band. The top is r²SCAN's, whose error differs between kinds of state, so a small shift between two crystals with unlike tops may be the functional's.", "A positive shift is a higher binding energy than the reference's. The initial-state part is from the level's depth in the ground state, and the screening part is positive where the hole is screened less well than in the reference. Satellites, vibrations and surfaces are left out.", "The level's depth is from the crystal's own cell, and the screening part from two runs of the supercell with the same settings, with the hole and without. There the hole's atom is a species of its own, and the others may have softer PAW files.", "The reference was calculated at its measured structure.", "The remaining notes are on the crystal's structure and ground state.", "The gap of an oxide of Zn, Cd, In or tetravalent Sn in r²SCAN+rVV10 is often half the real one."], "structure": {"cell": {"a": 12.972, "b": 3.45, "c": 6.205, "beta": 106.19}, "sites": [["K", "4i", 0.1205, 0, 0.3435], ["In", "4i", 0.3549, 0, 0.149], ["O", "4i", 0.2508, 0, 0.7993]], "relaxed_in": "r²SCAN+rVV10", "starting_structure": "a calculated one, made by putting other elements into a structure from the Materials Project or the Crystallography Open Database and relaxing it with the learned potential PET-OMat"}, "values": {"binding_energy_from_the_valence_band_top_eV": 293.58, "binding_energy_shift_eV": -1.02, "initial_state_part_eV": -1.62, "screening_part_eV": 0.6, "counted_from": "the valence band's top", "reference_counted_from": "the Fermi level"}, "ground_state": {"method": "r²SCAN+rVV10", "program": "our DFT code", "energy_above_hull_meV_per_atom": 44, "magnetic_order": "none"}, "run_times": {"this_property": ["Our DFT code, r²SCAN DFPT permittivity and Born charges with their ground state (6 atoms, 240 k-points, further k-points of its own for the field's response): 23 s on 16 vCPUs (Intel Xeon).", "pydefect, image-charge correction: 1 s on 4 vCPUs (AMD EPYC).", "Its runs, timed or not, include those on its reference."]}}